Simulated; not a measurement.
{"formula": "ZrPTe", "space_group": "P4/nmm", "property": "orbital make-up of the electronic states", "method": {"name": "r²SCAN+rVV10, with Löwdin's projections of the states", "program": "our DFT code", "known_error": "In our tests on 61 crystals, our DFT code and VASP agreed within 0.05 eV on a centre and 1 point on a share nine times in ten, but another choice of orbitals often changes a share by 10 to 60% of itself, and typically moves a centre by 0.1 eV, or by 0.3 for an early metal's d and 0.7 for a metal's p."}, "notes": ["Our DFT code projects the states on free atoms' orbitals, made orthogonal by Löwdin's method, and our own script averages over energy, so counts and shares are approximate.", "A shell's centre is the mean energy of the middle 80% of its filled states, over all its element's atoms, and its marks are the means around their 10% and 90% points. Its count includes its share of the bonds, so a formally empty shell has one too.", "Energies are from the Fermi level, and states are counted down to −17 eV. A shell may have gaps between its marks, so its centre is a mean and needn't be a level. Weight in a distant band can pull a mark far out, and the centre too.", "Densities of states are of both spins, and are converged to about 5%, except beside narrow peaks and in dips. Those at the Fermi level are averaged over about 0.1 eV, so beside a steep edge they take in its tail.", "The rest of the states lies in shells that aren't named, such as most elements' outer s, or in no orbital, as between the atoms. Most metals' empty p shells aren't projected on, so their neighbours' counts and shares take in part of that weight.", "These states are calculated without spin–orbit coupling, which would split Te 5p."], "structure": {"origin_choice": 2, "cell": {"a": 3.712, "c": 9.931}, "sites": [["Zr", "2c", 0.25, 0.25, 0.1943], ["P", "2a", 0.75, 0.25, 0], ["Te", "2c", 0.25, 0.25, 0.661]], "relaxed_in": "r²SCAN+rVV10", "starting_structure": "a calculated one from the Alexandria database"}, "values": {"filled_shells": {"Zr 4d": {"electrons_per_atom": 3.1, "centre_eV": -3.56, "lower_mark_eV": -9.2, "upper_mark_eV": -1.1}, "P 3p": {"electrons_per_atom": 3.4, "centre_eV": -4.6, "lower_mark_eV": -8.8, "upper_mark_eV": -1.9}, "Te 5s": {"electrons_per_atom": 1.8, "centre_eV": -11.77, "lower_mark_eV": -12.4, "upper_mark_eV": -8.8}, "Te 5p": {"electrons_per_atom": 4.4, "centre_eV": -3.31, "lower_mark_eV": -5.3, "upper_mark_eV": -1.8}}, "states_at_the_fermi_level_per_eV_per_atom": 0.23, "mean_states_per_eV_per_atom_in_ranges_from_the_fermi_level": {"−1.5 to 0 eV": 0.18, "−0.3 to 0 eV": 0.2, "0 to 0.3 eV": 0.28, "0 to 1.5 eV": 0.59}, "shares_at_the_fermi_level_percent": {"Zr 4d": 63, "P 3p": 15, "Te 5p": 12, "Te 5s": 1, "the rest": 10}, "states_at_the_fermi_level_per_eV_per_atom_of_its_element": {"Zr 4d": 0.44, "P 3p": 0.1, "Te 5s": 0.004, "Te 5p": 0.082}}, "ground_state": {"method": "r²SCAN+rVV10", "program": "our DFT code", "energy_above_hull_meV_per_atom": 9, "magnetic_order": "none"}, "notes_on_the_results": {"notes": ["Within 1.5 eV of the Fermi level the density of states, per eV and atom and averaged over about 0.1 eV, is highest (0.83) at +1.20 eV. Within 1.5 eV of the Fermi level it is lowest (0.16) at −0.90 eV."]}, "run_times": {"this_property": ["Our DFT code, r²SCAN+rVV10 single point with density of states (6 atoms, 400 k-points, 2,268-point k-mesh for the density of states): 10 s on 16 vCPUs (AMD EPYC)."]}}